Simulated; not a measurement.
{"formula": "Ba2In4Ga3Al", "space_group": "P-4m2", "property": "relaxed structure and formation energy", "method": {"name": "r²SCAN", "program": "dft", "known_error": "On alloys and other crystals with few anions or none in our tests, it missed measured formation enthalpies by 0.05 eV per atom and volumes by 1.5% on average. Its competing phases and elements may have used any of our builds. Put on one zero, their energies agreed within 0.13 meV per atom in nine of ten, but about one magnetic run in fifty ended in another state."}, "notes": ["A learned potential took the relaxation's first steps, and DFT finished it. No distortion of lower symmetry was looked for, except any that an order of spins or orbitals brings, so the crystal may be unstable against one.", "The hull is built from a list of measured and predicted phases of these elements, in the same method. Most of those were relaxed by a learned potential and then loosely by DFT, which in a few left the potential's cell as it was.", "The states at the Fermi level are averaged over about 0.1 eV.", "A label such as In1 counts that element's sites, in the structure's order.", "Our list of phases has no other structure of this formula, so none was compared."], "values": {"formation_energy_eV_per_atom": -0.459, "energy_above_hull_meV_per_atom": 34, "cohesive_energy_eV_per_atom": 3.04, "band_gap_eV": 0.0, "states_at_fermi_level_per_eV_per_atom": 0.23, "unenhanced_sommerfeld_coefficient_mJ_per_K2_per_mol_of_atoms": 0.54, "density_g_per_cm3": 6.12, "volume_Å3_per_atom": 26.33, "magnetic_order": "none", "dimensions_of_bonding": 3, "is_polar": false, "nearest_neighbours_Å": {"In–Ga": 2.72, "In–Al": 2.82, "Ba–Ga": 3.64}, "neighbours": {"Ba": "6 Ga (4 at 3.64 and 2 at 3.72 Å), 8 In (4 at 3.65 and 4 at 3.75 Å) and 2 Al at 3.72 Å", "In1 and In2": "4 Ga at 2.85 Å, 4 In at 3.38 Å and 4 Ba at 3.75 Å [distorted cuboctahedron]", "In3": "3 Ga (1 at 2.72 and 2 at 2.82 Å), 2 Al at 2.82 Å and 4 Ba at 3.65 Å", "Ga1": "4 In at 2.82 Å, 4 Al at 3.38 Å and 4 Ba at 3.72 Å", "Ga2": "5 In (1 at 2.72 and 4 at 2.85 Å) and 4 Ba at 3.64 Å", "Al": "4 In at 2.82 Å, 4 Ga at 3.38 Å and 4 Ba at 3.72 Å"}, "lowest_mixture_of_other_formulas": [{"formula": "BaIn4", "space_group": "I4/mmm", "share_of_atoms": 0.5, "formation_energy_eV_per_atom": -0.513, "structure_is_from": "the Materials Project"}, {"formula": "BaGa4", "space_group": "I4/mmm", "share_of_atoms": 0.25, "formation_energy_eV_per_atom": -0.509, "structure_is_from": "the Materials Project"}, {"formula": "BaGa2Al2", "space_group": "I4/mmm", "share_of_atoms": 0.25, "formation_energy_eV_per_atom": -0.438, "structure_is_from": "the Materials Project"}], "energy_above_that_mixture_meV_per_atom": 34}, "structure": {"cell": {"a": 4.786, "c": 11.494}, "sites": [["Ba", "2g", 0, 0.5, 0.2517], ["In", "1a", 0, 0, 0], ["In", "1b", 0.5, 0.5, 0], ["In", "2g", 0, 0.5, 0.6296], ["Ga", "1c", 0.5, 0.5, 0.5], ["Ga", "2g", 0, 0.5, 0.8658], ["Al", "1d", 0, 0, 0.5]], "relaxed_in": "r²SCAN", "before_relaxation": {"source": "a calculated one from the Alexandria database", "space_group": "P-4m2", "cell": {"a": 4.828, "c": 11.634}, "sites": [["Ba", "2g", 0, 0.5, 0.2539], ["In", "1a", 0, 0, 0], ["In", "1b", 0.5, 0.5, 0], ["In", "2g", 0, 0.5, 0.6281], ["Ga", "1c", 0.5, 0.5, 0.5], ["Ga", "2g", 0, 0.5, 0.8652], ["Al", "1d", 0, 0, 0.5]]}}, "notes_on_the_results": {"notes": ["The formation energy is relative to bcc Ba, tetragonal In, α-Ga and fcc Al.", "No moments survive from a start with parallel spins.", "Its electrons could fill whole bands, but these overlap the next by at least 0.76 eV."]}, "run_times": {"relaxation_and_ground_state": ["The learned potential PET-MAD, first guess at the structure, which DFT may not use (10 atoms): 11 s on 4 vCPUs (AMD EPYC).", "r²SCAN single point, 4 runs (10 atoms): from 12 s (128 k-points, light settings) to 23 s (384 k-points) on 4 vCPUs (AMD EPYC), summing to 67 s.", "r²SCAN relaxation, 2 runs (10 atoms): 12 s (144 k-points, 5 steps) and 16 s (384 k-points, 4 steps) on 16 vCPUs (AMD EPYC).", "r²SCAN single point with band energies (10 atoms, 192 k-points, bands at 104 k-points): 15 s on 16 vCPUs (AMD EPYC).", "Together these used 17 vCPU-minutes."]}}